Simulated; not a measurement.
{"formula": "C10H5ClO3", "space_group": "P-1", "property": "refractive index and optical absorption", "method": {"name": "r²SCAN+rVV10 by independent particles, moved to HSE06's gap, without excitons, local fields, phonons or spin–orbit coupling", "program": "dft", "known_error": "In our tests on three crystals of molecules or rare-gas atoms the refractive index was 6 to 9% too high, partly because their relaxed cells are denser than the measured ones."}, "notes": ["Local fields, which are strong in a molecule or a molecular ion, would lower the index most along its bonds, and can halve the birefringence, though they hardly changed a carbonate's.", "The onsets rest on HSE06's gap, which is too narrow in such crystals, and leave out excitons, which lower a real edge and so take back much of that error, or reverse it. In our two tests, that gap lay 0.3 and 0.4 eV above the measured edge of absorption.", "Coordinates of k are in the reciprocal axes of the conventional cell.", "The remaining notes are on the crystal's structure and ground state.", "In a crystal of molecules, the gap in r²SCAN+rVV10 was typically 35 to 45% narrower than by G₀W₀ in our tests."], "structure": {"cell": {"a": 6.946, "b": 7.145, "c": 8.823, "alpha": 96.12, "beta": 106.09, "gamma": 103.16}, "sites": [["C", "2i", 0.0183, 0.1283, 0.3066], ["C", "2i", 0.0207, 0.6399, 0.3026], ["C", "2i", 0.0762, 0.2475, 0.4672], ["C", "2i", 0.075, 0.7478, 0.4572], ["C", "2i", 0.1821, 0.4711, 0.7721], ["C", "2i", 0.2028, 0.9699, 0.7618], ["C", "2i", 0.2818, 0.3561, 0.5465], ["C", "2i", 0.2838, 0.0956, 0.921], ["C", "2i", 0.3332, 0.4703, 0.6958], ["C", "2i", 0.336, 0.9498, 0.6775], ["H", "2i", 0.1703, 0.0934, 0.9871], ["H", "2i", 0.2237, 0.5583, 0.8901], ["H", "2i", 0.3966, 0.3468, 0.4863], ["H", "2i", 0.4902, 0.5601, 0.7571], ["H", "2i", 0.5023, 0.016, 0.7236], ["O", "2i", 0.1488, 0.1136, 0.2392], ["O", "2i", 0.2796, 0.8466, 0.5299], ["O", "2i", 0.4623, 0.1975, 0.9784], ["Cl", "2i", 0.2061, 0.6444, 0.2073]], "relaxed_in": "r²SCAN+rVV10", "starting_structure": "a measured one from the Crystallography Open Database"}, "values": {"refractive_index_at_long_wavelengths": 1.83, "electronic_permittivity": 3.36, "refractive_index_at_589_nm": 1.89, "refractive_index_at_589_nm_by_polarisation": {"at 26° from b": 1.52, "at 41° from a": 2.01, "at 30° from c": 2.09}, "birefringence_at_long_wavelengths": 0.504, "birefringence_at_589_nm": 0.568, "abbe_number": 19, "onset_of_direct_absorption_at_1_per_μm_eV": 4.08, "onset_above_band_gap_eV": 0.23, "onset_of_direct_absorption_at_10_per_μm_eV": 4.48, "direct_absorption_at_589_nm_per_μm": 0, "efficiency_of_an_ideal_solar_cell_0.5_μm_thick_by_direct_absorption_percent": 0.0}, "ground_state": {"method": "r²SCAN+rVV10", "program": "dft", "energy_above_hull_meV_per_atom": 315, "magnetic_order": "none"}, "notes_on_the_results": {"notes": ["Every transition is moved up by 1.24 eV, which makes the least direct gap 3.94 eV, as in HSE06. The band gap in HSE06 is 3.85 eV, and without phonons nothing is absorbed between the two.", "The transition across r²SCAN+rVV10's least direct gap, at the zone-boundary point k = (0.5, 0, −0.5), is forbidden or nearly so: its Kane energy 2|p|²/m is under 0.01 eV. The first transition at that point whose mean Kane energy is 1 eV or more lies 0.69 eV higher.", "Some polarisation reaches 1 per μm at 4.04 eV, and at 4.27 eV all of them do, a spread of 0.23 eV. The first polarisation lies at 34° from c and the last at 20° from b, 86° apart.", "Up to 11 eV, the mean ε₂, smoothed by 0.1 eV, has 5 peaks, of which the lowest in energy and the most prominent are 5.4 at 4.7 eV, 4.6 at 5.7 eV, 3.0 at 7.1 eV and 1.6 at 7.9 eV."]}, "run_times": {"this_property": ["HSE06 single point with band energies (38 atoms, 30 k-points, bands at 7 k-points): 38 s on 32 vCPUs (Intel Xeon).", "r²SCAN+rVV10 single point with independent-particle optics (38 atoms, 48 k-points, 166 bands, k·p interpolation between the k-points): 41 s on 16 vCPUs (Intel Xeon).", "r²SCAN+rVV10 single point with independent-particle optics (38 atoms, 48 k-points, 1 k-point for the optics, 55 empty bands): 27 s on 16 vCPUs (Intel Xeon).", "Together these used 38 vCPU-minutes."]}}